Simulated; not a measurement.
{"formula": "PbSe2", "space_group": "I4/mcm", "property": "thermal expansion", "method": {"name": "harmonic phonons by finite displacements in r²SCAN+rVV10", "program": "Our DFT code for the forces and phonopy 4.13 for the interpolation, with our own scripts for the force constants and sums", "known_error": "In our tests of r²SCAN, 11 of 136 crystals with a measured structure had an imaginary mode, and in 7 crystals whose lowest mode was at 20i to 73i cm⁻¹, VASP's lay within 9 cm⁻¹ of it."}, "notes": ["The electrons are smeared by 0.15 eV, which weakens any anomaly that comes from the Fermi surface.", "In a metal an imaginary mode can depend on the functional: in our test on a compound without moments, one of about 70i cm⁻¹ in r²SCAN was a real 75 in PBEsol.", "The k-points can move a metal's low modes far: in our tests a denser mesh raised one by half in one metal, and made a large imaginary one real in another.", "The vibrations are calculated without spin–orbit coupling, which can shift them with such heavy atoms."], "caution": "The crystal's structure or ground state is in some doubt; see the notes after the results.", "structure": {"cell": {"a": 6.445, "c": 7.728}, "sites": [["Pb", "4a", 0, 0, 0.25], ["Se", "8h", 0.1303, 0.6303, 0]], "relaxed_in": "r²SCAN+rVV10", "starting_structure": "a calculated one from the Materials Project"}, "values": {"mean_linear_expansion_at_300_K_1e-6_per_K": null}, "ground_state": {"method": "r²SCAN+rVV10", "program": "our DFT code", "energy_above_hull_meV_per_atom": 30, "magnetic_order": "none"}, "notes_on_the_results": {"notes": ["No expansion was calculated, since the quasi-harmonic approximation needs every phonon to be real.", "There are imaginary modes at 1 of the 4 wavevectors that were calculated. The lowest calculated mode is 20i cm⁻¹ at Γ. It has 85% of its kinetic energy on Se and 15% on Pb, and moves the atoms mostly perpendicular to c. Se moves furthest. So the crystal, as calculated, would probably distort at 0 K, unless zero-point motion prevents it. Heat can make such a structure stable, which harmonic phonons can't show.", "The remaining notes are on the crystal's structure and ground state.", "The ground state's bands, in r²SCAN+rVV10, touch or overlap only slightly, and that functional can close a real gap."]}, "run_times": {"this_property": ["Our DFT code, r²SCAN+rVV10 single point (6 atoms, 576 k-points): 11 s on 4 vCPUs (AMD EPYC).", "Our DFT code, r²SCAN+rVV10 single point, 22 runs: from 19 s (6 atoms, 576 k-points) to 82 s (12 atoms, 700 k-points) on 16 vCPUs, summing to 15 min.", "phonopy, phonon spectrum and thermal properties from given force constants (6 atoms): 2 s on 4 vCPUs (Intel Xeon).", "phonopy, phonon density of states from given force constants (6 atoms): 1 s on 4 vCPUs (AMD EPYC).", "Together these used 3.9 vCPU-hours."]}}